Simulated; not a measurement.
{"formula": "Sr2CaPd2", "space_group": "Immm", "property": "optical response and colour of a metal", "method": {"name": "r²SCAN", "program": "dft", "known_error": "In our tests on 21 metals, its reflectance near 633 nm missed the measured one by 4 percentage points in the median, but by 19 to 28 in copper, TiN and AuAl₂, and in an earlier test by 38 in VN."}, "notes": ["The spectrum is that of independent particles, without local fields or spin–orbit coupling. The free electrons' damping isn't calculated, but taken as 0.1 eV. The transitions between bands are smeared by 0.1 eV, and their lifetimes, which would smooth peaks and dips, are left out.", "A reflectance is a flat surface's at normal incidence, and the colour is that of its mirror reflection in daylight. They and ε are means over polarisations. The film is free-standing and has that mean ε, and the sunlight is AM1.5G. The sphere is far smaller than the wavelength, and a value for a range is a mean over photon energy.", "The lowest plasmon is taken as the first energy at which ε₁ rises through zero with an ε₂ under 2, or under 5 if that zero is sharp. The strongest peak of energy loss can lie far higher."], "values": {"unscreened_plasma_energy_of_free_electrons_eV": 3.39, "least_unscreened_plasma_energy_over_polarisations_eV": 2.94, "polarisation_of_plasmon_and_onset": "along b", "lowest_plasmon_eV": 5.74, "interband_onset_eV": null, "reflectance_percent": {"450 nm": 38, "550 nm": 48, "633 nm": 56, "650 nm": 58}, "permittivity_at_633_nm": {"ε1": -5.5, "ε2": 8.7}, "interband_ε2": {"0.5 eV": 33, "0.75 eV": 31, "1 eV": 25, "1.25 eV": 19, "1.5 eV": 18, "2 eV": 8.3, "3 eV": 6.5, "5 eV": 2.9}, "plasmonic_quality_−ε1/ε2_at_633_nm": 0.63, "colour_CIELAB": {"L*": 75, "a*": 2, "b*": 12, "C*": 12}, "sunlight_absorbed_by_an_opaque_piece_percent": 45, "daylight_through_a_10_nm_film_percent": 48, "width_of_hyperbolic_range_eV": 0.0, "absorption_of_a_small_sphere_in_water_um2_per_um3": {"400 to 700 nm": 32, "700 to 1350 nm": 7.6}, "mean_interband_ε2_from_800_to_2500_nm": 25}, "structure": {"cell": {"a": 4.292, "b": 6.839, "c": 10.003}, "sites": [["Sr", "4i", 0, 0, 0.3083], ["Ca", "2b", 0, 0.5, 0.5], ["Pd", "4g", 0, 0.2967, 0]], "relaxed_in": "r²SCAN", "starting_structure": "a calculated one from the Alexandria database"}, "ground_state": {"method": "r²SCAN", "program": "dft", "energy_above_hull_meV_per_atom": 42, "magnetic_order": "none"}, "notes_on_the_results": {"notes": ["The free electrons' plasma energy is 3.39 eV (3.2 along a, 3.9 along b and 2.9 along c). The plasmon is given for light polarised along b, where the crystal conducts best. With the transitions between bands, the lowest plasmon lies at 5.74 eV, where that polarisation's ε₁ rises through zero and ε₂, with the free electrons' part, is 1.6. By axis, the lowest plasmons are: 7.39 eV (a zero at 2.55 eV is too damped) along a, 5.74 eV along b and 6.73 eV (a zero at 0.55 eV is too damped) along c.", "For light polarised along b, the ε₂ of the transitions between bands is already over 1 at 0.3 eV, the lowest energy that is looked at, so no onset is given. A clear window, in which it stays under 1 just above the plasmon, is looked for only where the plasmon lies under 5 eV.", "At 633 nm, by axis, ε is −2.7 + 8.2i along a, −9.8 + 9.1i along b and −4.0 + 8.7i along c. Depending on the polarisation, it reflects 47% along a, 69% along b and 52% along c, a contrast of 21 points by the unrounded values.", "Between 0.5 and 5 eV, a small sphere of it in water absorbs with its most prominent peak at 4.95 eV, where its cross-section for each volume is 127 μm² per μm³ and ε is −1.7 + 1.8i for the polarisation that absorbs most. The sphere's plasmon needs ε₁ near −3.5 and a small ε₂.", "From 5.74 eV to 7.38 eV, ε₁ is negative for one polarisation and positive for another, and that is the widest of several such stretches. But to count as hyperbolic it has to be larger in size than ε₂ in both, and no such range is 0.05 eV wide. Within that stretch it comes nearest at 6.65 eV, where ε is −0.48 + 1.7i along a, 0.36 + 1.3i along b and −0.11 + 1.5i along c."]}, "run_times": {"this_property": ["r²SCAN single point with independent-particle optics (5 atoms, 540 k-points, 270-point k-mesh for the optics, 100 bands, k·p interpolation between the k-points): 65 s on 4 vCPUs (AMD EPYC)."]}}